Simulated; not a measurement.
{"formula": "Gd2Cu2O2SeS", "space_group": "P4mm", "property": "magnetocrystalline anisotropy and orbital moments", "method": {"name": "r²SCAN with spin–orbit coupling, in the projected form, by second variation, and then self-consistently", "program": "dft", "known_error": "On insulators of Gd and Eu in our tests, the results that passed our checks missed the measured anisotropy by up to 0.4 meV for each such atom. r²SCAN has no unique form for spins that can tilt. On 60 random magnets with small cells, in the DFT code but with older PAW data and coarser k-meshes, the spin–orbit part in its multicollinear form, which we trust less, differed from the projected form's by a median of 21%, and had the other sign for 6."}, "notes": ["These values belong to the calculated collinear order, which may well not be the real one, and another order would have others.", "A half-filled f shell has next to no orbital moment, so its own anisotropy is small. In our tests on gadolinium and on compounds of it and of europium, the results that passed our checks missed the measured anisotropy by up to 0.4 meV for each such atom in insulators, in r²SCAN, and by up to 1.8 in metals, in PBEsol.", "The anisotropy is for 0 K, and includes the dipolar energy. We haven't tested the orbital moments against measurements.", "The remaining notes are on the crystal's structure and ground state.", "The gap in r²SCAN is typically 20 to 30% too narrow, by our tests.", "r²SCAN can choose the wrong magnetic order, or give one to a crystal that really has none."], "caution": "Some of these results are doubtful; see the notes after them.", "structure": {"cell": {"a": 3.876, "c": 8.567}, "sites": [["Gd", "1a", 0, 0, 0], ["Gd", "1b", 0.5, 0.5, 0.2728], ["Cu", "2c", 0.5, 0, 0.6579], ["O", "2c", 0.5, 0, 0.1363], ["Se", "1a", 0, 0, 0.4673], ["S", "1b", 0.5, 0.5, 0.8157]], "relaxed_in": "r²SCAN", "starting_structure": "a calculated one from the Open Quantum Materials Database"}, "values": {"anisotropy_constant_MJ_per_m3": -0.38, "anisotropy_energy_meV_per_magnetic_atom": -0.15, "easy_plane_at_right_angles_to": "c", "direction_is_clear_of_the_known_error": false, "orbital_moments_μB": {"spins along c": {"Gd1": 0.018, "Gd2": 0.018}, "spins along a": {"Gd1": 0.016, "Gd2": 0.017}}}, "ground_state": {"method": "r²SCAN", "program": "dft", "energy_above_hull_meV_per_atom": 22, "magnetic_order": "ferrimagnetic", "kind_of_order_is_decided_in_this_method": false}, "notes_on_the_results": {"notes": ["In the calculated order, spins are opposed in all of the Gd1–Gd2 pairs at 3.60 Å and in none of the Gd1–Gd1 pairs at 3.88 Å. An element's sites are numbered as they come in the structure. The real crystal's pattern can be another.", "Spin–orbit coupling is added to the collinear state by second variation, and then self-consistently. In r²SCAN the spin moments within atomic spheres are Gd1 6.84, Gd2 −6.84 μB. Without spin–orbit coupling, and on a rough k-mesh, the gap is about 1.8 eV. With the coupling, the narrowest in the self-consistent runs is 1.78 eV.", "The spins come out lying in the plane at right angles to c. Along c they cost 0.153 meV per magnetic atom more, so K = −0.380 MJ/m³, to within about 0.017 from the k-points and their smearing. K is less than semilocal functionals can miss by for half-filled f shells, so which direction is easier isn't settled.", "In meV per magnetic atom, the energy along a less that along c is made of +0.077 from spin–orbit coupling in second variation, −0.004 from making it self-consistent and −0.226 from the dipolar fields between the atoms (without a sample's shape). Half the change in each element's spin–orbit energy is Gd +0.044, Cu −0.001, O +0.007, Se +0.000, S +0.000. That splits what two elements cause together equally between them, and would add up to the first part if second order were exact. Here the shares add up to +0.049, which is far from it, so they are at best a rough guide to which element causes the anisotropy.", "Orbital moments are means over a site's atoms, projected on orthogonalised (Löwdin) atomic orbitals, in second variation, and positive where parallel to the atom's spin.", "The dipolar part is summed over the spin density of the run without spin–orbit coupling. It leaves out each atom's field on itself, taking an atom to be all the points that lie nearest to it. With touching spheres as the atoms, it would be −0.225 meV per magnetic atom, in place of −0.226.", "In its projected form, r²SCAN sees the spin density only along the direction that is being tested, so a tilt of the spins away from that direction has no exchange field.", "The finest k-mesh has 576 points, with a smearing of 0.05 eV. The directions are compared by their free energies at that smearing. The PAW data and the cutoff, of 594 eV, are the defaults of the DFT code.", "The remaining notes are on the crystal's structure and ground state.", "The magnetic order is undecided, since the lowest states are too close to rank with confidence. Its opposed Gd moments are equal, as in an antiferromagnet, and it counts as ferrimagnetic only because no symmetry relates their sites."]}, "run_times": {"this_property": ["r²SCAN single point (8 atoms, 72 k-points, spin-polarised): 11 s on 8 vCPUs (Intel Xeon).", "NumPy and SciPy, dipolar sum over the spin density: 3 s on 8 vCPUs (Intel Xeon).", "r²SCAN single point with force-theorem magnetic anisotropy, continued from the converged state (8 atoms, 72 k-points, 576-point k-mesh for the non-self-consistent bands, spin-polarised): 54 s on 8 vCPUs (Intel Xeon).", "r²SCAN+SOC single point, 2 runs (8 atoms, 576 k-points, non-collinear): 90 s to 3.2 min each on 8 vCPUs (Intel Xeon).", "Together these used 47 vCPU-minutes."]}}